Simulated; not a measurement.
{"formula": "Ag2GeS3", "space_group": "Cmc2_1", "property": "pair of antisites", "of": {"defect": "Ag and Ge on each other's sites", "charge": 0}, "method": {"name": "r²SCAN supercell, relaxed in a fixed cell", "program": "dft", "known_error": "It wasn't checked against measurement; in seven tests a larger cell changed it by up to 0.34 eV, and may change it by more where the two atoms aren't neighbours or leave their sites."}, "notes": ["Two nearby atoms of unlike elements, from among Ag and Ge, were exchanged in a supercell of 72 atoms that repeats every 11.8 Å, and all atoms were relaxed in the fixed cell.", "Only the neutral defect was calculated, though in a crystal with a gap a charged one may cost less.", "The remaining notes are on the crystal's structure and ground state.", "r²SCAN puts Cu's and Ag's filled d levels too high, so such a compound's gap is typically 0.6 to 1.1 eV too narrow, and can close."], "caution": "The crystal's structure or ground state is in some doubt; see the notes after the results.", "structure": {"cell": {"a": 11.814, "b": 7.04, "c": 6.451}, "sites": [["Ag", "8b", 0.1549, 0.1475, 0], ["Ge", "4a", 0, 0.3407, 0.4713], ["S", "4a", 0, 0.3592, 0.8348], ["S", "8b", 0.1565, 0.1956, 0.3889]], "relaxed_in": "r²SCAN", "starting_structure": "a calculated one from the Materials Project"}, "values": {"energy_to_exchange_two_nearby_atoms_eV": 2.4}, "ground_state": {"method": "r²SCAN", "program": "dft", "energy_above_hull_meV_per_atom": 5, "magnetic_order": "none"}, "notes_on_the_results": {"notes": ["The cheapest pair is Ag–Ge (3.90 Å), whose exchange takes 2.40 eV.", "The mean distance to the atoms that were nearest to each site goes from 2.56 to 2.49 Å with Ge on Ag's site (4 S, which end at 2.21 to 2.95 Å) and from 2.25 to 2.57 Å with Ag on Ge's site (4 S, which end at 2.36 to 2.77 Å). The distances that shorten by 0.4 Å or more, to under 3.6 Å, are 3 Ag–Ag from 3.85 to 3.14 Å, 1 Ag–Ag from 3.80 to 3.25 Å, 1 Ag–Ag from 3.66 to 3.26 Å, 1 Ag–Ag from 4.18 to 3.46 Å and 1 S–S from 4.09 to 3.49 Å. Besides, 2 Ag and 1 S move by 0.7 to 0.8 Å.", "It has a moment of 1.99 μB. The crystal's gap in r²SCAN is 0.94 eV, and the swap leaves 2.0 empty states in it, about 0.4 eV above the valence band (from 0.2 to 0.6 eV in this cell).", "A learned potential (PET-OMat) gave DFT its first guesses, and found no other low minimum by pushing the atoms around this pair, leaving aside any in which it goes back. Also relaxed: Ag–Ge (3.80 Å), 0.02 eV higher; Ag–Ge (4.10 Å), 0.07 eV higher; Ag–Ge (4.08 Å), 0.13 eV higher; Ag–Ge (4.05 Å) from a pushed guess, 0.46 eV higher; Ag–Ge (4.05 Å) from its first guess, 0.59 eV higher.", "The remaining notes are on the crystal's structure and ground state.", "The crystal lies 5 meV per atom above another structure of this formula, one from our own calculations in space group Cc."]}, "run_times": {"this_property": ["The learned potential PET-OMat, relaxations of a supercell with an antisite pair (72 atoms, 5 defect positions): 2.1 min on 16 vCPUs (AMD EPYC).", "r²SCAN relaxation in a fixed cell, 11 runs (72 atoms, 8 k-points): from 72 s (7 steps) to 4.3 min (27 steps) on 16 vCPUs (AMD EPYC), summing to 28 min.", "r²SCAN single point, 19 runs (72 atoms): from 59 s (8 k-points, spin-polarised) to 5.5 min (36 k-points, spin-polarised) on 16 vCPUs, summing to 35 min.", "r²SCAN single point, 2 runs (12 atoms): 9 s (48 k-points) and 25 s (6×6×6 k-mesh) on 4 vCPUs (AMD EPYC).", "Together these used 18 vCPU-hours.", "Its runs, timed or not, include those on the perfect crystal."]}}